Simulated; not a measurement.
{"formula": "NiPtTe2", "space_group": "P3m1", "property": "relaxed structure and formation energy", "method": {"name": "r²SCAN+rVV10", "program": "our DFT code", "known_error": "On layered crystals in our tests, it missed measured formation enthalpies by 0.08 eV per atom and volumes by 1.9% on average. Its competing phases and elements may have used any of our builds. Put on one zero, their energies agreed within 0.13 meV per atom in nine of ten, but about one magnetic run in fifty ended in another state."}, "notes": ["The values with spin–orbit coupling rest on a further run, with no atom moved. All the others leave it out. In our tests on six compounds, our DFT code and VASP differed by 0.01 eV per atom on average in the coupling's effect on the formation energy.", "The hull is built from a list of measured and predicted phases of these elements, in the same method. Most of those were relaxed by a learned potential and then loosely by DFT, which in a few left the potential's cell as it was.", "In our tests the cohesive energies of 22 transition metals missed by 0.4 eV per atom on average, and a compound carries its elements' errors in proportion.", "The states at the Fermi level are averaged over about 0.1 eV.", "A label such as Te1 counts that element's sites, in the structure's order.", "The formation energy is relative to ferromagnetic fcc Ni, fcc Pt and trigonal Te.", "Our list of phases has no other structure of this formula, so none was compared."], "values": {"formation_energy_eV_per_atom": -0.201, "energy_above_hull_meV_per_atom": 119, "cohesive_energy_eV_per_atom": 4.21, "band_gap_eV": 0.0, "states_at_fermi_level_per_eV_per_atom": 0.6, "unenhanced_sommerfeld_coefficient_mJ_per_K2_per_mol_of_atoms": 1.42, "density_g_per_cm3": 9.43, "volume_Å3_per_atom": 22.41, "magnetic_order": "none", "formation_energy_with_spin_orbit_eV_per_atom": -0.179, "band_gap_with_spin_orbit_eV": 0.0, "states_at_fermi_level_with_spin_orbit_per_eV_per_atom": 0.64, "dimensions_of_bonding": 2, "is_polar": true, "nearest_neighbours_Å": {"Ni–Te": 2.47, "Pt–Te": 2.61}, "neighbours": {"Ni": "4 Te (3 at 2.47 and 1 at 2.66 Å) and 3 Pt at 2.63 Å [NiTe₄ tetrahedron, angles 104 to 114°]", "Pt": "3 Te at 2.61 Å and 3 Ni at 2.63 Å [3 more Te at 3.27 Å]", "Te1": "3 Pt at 2.61 Å and 1 Ni at 2.66 Å", "Te2": "3 Ni at 2.47 Å"}, "shortest_distances_of_other_pairs_Å": {"Ni–Ni": 3.9, "Pt–Pt": 3.9}, "lowest_mixture_of_other_formulas": [{"formula": "PtTe2", "space_group": "P-3m1", "share_of_atoms": 0.75, "formation_energy_eV_per_atom": -0.427, "structure_is_from": "the Materials Project"}, {"formula": "Ni", "share_of_atoms": 0.25}], "energy_above_that_mixture_meV_per_atom": 119}, "structure": {"cell": {"a": 3.905, "c": 6.789}, "sites": [["Ni", "1a", 0, 0, 0], ["Pt", "1b", "1/3", "2/3", 0.1982], ["Te", "1a", 0, 0, 0.3915], ["Te", "1c", "2/3", "1/3", 0.8498]], "relaxed_in": "r²SCAN+rVV10", "before_relaxation": {"source": "a calculated one from the Alexandria database", "space_group": "Cm", "cell": {"a": 6.899, "b": 3.941, "c": 6.906, "beta": 91.46}, "sites": [["Ni", "2a", 0, 0, 0], ["Pt", "2a", 0.3354, 0, 0.1976], ["Te", "2a", 0.0083, 0, 0.3878], ["Te", "2a", 0.6655, 0, 0.8536]]}}, "notes_on_the_results": {"notes": ["DFT reaches this structure both by itself and after a learned potential has taken the relaxation's first steps. No distortion of lower symmetry was looked for, except any that an order of spins or orbitals brings, so the crystal may be unstable against one.", "The crystal's relaxation began in space group Cm with 4 atoms in the primitive cell, and ended within 0.03 Å of the higher symmetry of space group P3m1.", "Through its 4 Te, Ni shares corners with 6 Ni (Ni–Te–Ni 104°) and 3 Pt. Through its 3 Te, Pt shares corners with 3 Ni and 6 Pt (Pt–Te–Pt 97°).", "The strongest bonds, judged by their lengths, form layers, and the shortest contact between those is Te–Te at 3.84 Å.", "No lower state came from starting with parallel or opposed spins."]}, "run_times": {"relaxation_and_ground_state": ["The learned potential PET-OMat, first guess at the structure, which DFT may not use (4 atoms): 10 s on 4 vCPUs (Intel Xeon).", "Our DFT code, r²SCAN+rVV10 single point, 7 runs (4 atoms): from 6 s (360 k-points, light settings) to 20 s (360 k-points, spin-polarised, light settings) on 4 vCPUs, summing to 86 s.", "Our DFT code, r²SCAN+rVV10 single point, 4 runs (8 atoms, spin-polarised, light settings): from 18 s to 37 s (both of those: 192 k-points) on 16 vCPUs (Intel Xeon), summing to 1.7 min.", "Our DFT code, r²SCAN+rVV10 relaxation, 2 runs (4 atoms): 39 s (432 k-points, 10 steps) and 86 s (2,400 k-points, 8 steps) on 16 vCPUs.", "Our DFT code, r²SCAN+rVV10 relaxation, 2 runs (4 atoms, 160 k-points): 10 s (4 steps) and 15 s (5 steps) on 4 vCPUs (Intel Xeon).", "Our DFT code, r²SCAN+rVV10 single point with band energies (4 atoms, 500 k-points, bands at 657 k-points): 19 s on 16 vCPUs (Intel Xeon).", "Our DFT code, r²SCAN+rVV10 single point with density of states (4 atoms, 1,440 k-points): 15 s on 16 vCPUs (AMD EPYC).", "Our DFT code, r²SCAN+rVV10+SOC single point with density of states (4 atoms, 1,440 k-points): 65 s on 16 vCPUs (Intel Xeon).", "Together these used 96 vCPU-minutes."]}}